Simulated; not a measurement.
{"property": "core-level binding energies and their shifts (XPS)", "surface": "bare CoSi₂(111), ending in a Si–Co–Si trilayer", "species": "TiBr4 (titanium tetrabromide), adsorbed whole. Its Ti is bonded to 1 Co and 3 Si of the surface; 3 of its Br are each bonded to 1 Si of the surface.", "structure_from": "r²SCAN+rVV10 in our DFT code relaxed it, after a search with a learned potential. It's the lowest structure found in which the adsorbate stays whole, but the search also met a lower product of a reaction. In that functional it lies at -1.02 eV from the clean slab and the free adsorbate.", "series": ["Core levels after adsorption of compounds of Ti on bare CoSi₂(111), ending in a Si–Co–Si trilayer, changing the ligands", "Core levels after adsorption of TiBr4 on bare silicides and aluminides, changing the compound"], "slab": "The slab was cut from the bulk crystal, with 3 Si–Co–Si trilayers. The lowest is held at the bulk's places. Here its cell has 54 Si, 27 Co, Ti and 4 Br in all, on 1.10 nm², which makes 0.91 of the added species per nm².", "definition": "A binding energy is the energy that takes one electron out of that atom's core shell, with the other electrons relaxed and the nuclei held, as in the main line of an X-ray photoelectron spectrum (XPS). It counts from the Fermi level. For a shift from a gas, the clean face's work function is added. A shift is this line less the other, so that a positive one is a higher binding energy. Its initial-state part is the change in the depth of the shell's Kohn–Sham level without a hole, and its final-state part is the rest, which is negative where the hole is better screened. Satellites, multiplets and vibrations are left out.", "method": "Plane-wave PAW DFT in VASP 6.6.1, in r²SCAN, RPBE and PBEsol, all on that one structure, with a cutoff of 450 eV, real-space projectors, Gaussian smearing of 0.15 eV, a shifted 3×3 mesh, and the Coulomb kernel cut off across the vacuum. The PAW files are Si_GW, Co, Ti_sv and Br_GW. Each energy is the difference of two self-consistent total energies, with and without the hole (ΔSCF). The hole is spherical and has no spin, and the rest of the core is frozen. The runs have no spin. The electron goes to the Fermi level. Our own classical correction, for a charge and its mirror image with the calculated dipole, takes out the repulsion of the hole's periodic images. Charges are Bader's, from critic2, and count the hole's own. They're only a rough guide to a shift, since a hole makes its atom's basin swell, and the border between two atoms of one element moves easily. So a species' gain of Bader electrons overstates what the hole draws from the slab, most of all where its atom is bonded to the surface. A bond here is a distance within about 0.4 Å of the sum of two covalent radii.", "scale": "The calculation gives only differences, so each functional is made to match one measured line of each element, which no shift depends on: Ti 2p3/2 at 453.8 eV from the Fermi level in titanium (as given by the X-Ray Data Booklet); Br 3d5/2 at 77.36 eV in HBr gas (as given by Beach, 1985); Si 2p3/2 at 107.1 eV in SiH4 gas (our estimate from the 107.3 eV that Ozaki et al., 2016 give for Si 2p, which we take for the doublet's centre); Co 2p3/2 at 778.06 eV from the Fermi level in CoTe₂ (as given by Shelke et al., 2025).", "known_errors": "Our lab check was on faces of metals, clean and with atoms or small molecules. r²SCAN missed 19 measured shifts of the substrate's own top atoms by 0.07 eV on average, or 20% of their mean size (RPBE by 0.06 eV and PBEsol by 0.06 eV), and by 0.1 at most, and had the right sign in 15 of the 15 of 0.2 eV or more. It missed 34 binding energies by 0.20 eV on average, or 0.05% (RPBE by 0.26 eV and PBEsol by 0.27 eV), and by 0.7 at most. In a change of those from one species or surface to another it missed by 0.29 eV, or 23% of the changes' mean size. That met our own marks. It had no case like this one, with such a species on this sort of substrate, so these values' errors may be larger. A transition metal's own line in a compound is less sure: r²SCAN missed 6 measured shifts of Ti, Cr, Fe and Co between gases by 0.45 eV on average, or 18% (HSE06 by 0.30 eV). The scale of Ti and Co is set in a metallic crystal, and carries over to other materials less well. On such scales r²SCAN's binding energies of gases were off from measurements by -0.1 to +0.1 eV for Sn, -1.2 to -0.3 eV for Ti, -1.1 to -0.3 eV for Cr, +0.3 to +0.4 eV for Fe and +0.2 to +0.9 eV for Co (at most 0.3%), and no other element was tested. A distance between such a line and another element's has that error too, and shifts between like compounds should be surer. On the molecules by which we chose the PAW files, r²SCAN's shifts differed on average from those of all-electron PySCF, whose whole core relaxes, by 0.09 eV for Ti (3%; 3 molecules; 0.10 eV in the final-state part alone), 0.08 eV for Br (3%; 4 molecules; 0.01 eV in the final-state part alone), 0.18 eV for Si (7%; 6 molecules; 0.11 eV in the final-state part alone) and 0.04 eV for Co (5%; 2 molecules; 0.17 eV in the final-state part alone). In tests on Al, Cu or Ru, a line moved by 0.02 eV on average and 0.07 at most with the holes twice as far apart, at the same coverage (6 holes, in PBEsol); by 0.01 eV on average and 0.02 at most with a finer k-mesh (6 holes, in PBEsol); by 0.04 eV on average and 0.14 at most with a cutoff of 600 eV and exact projectors (6 holes, in r²SCAN). At the top of a tall species the holes' distance moved one by 0.11 eV. No thicker slab of a metal was tested. No shift of a surface species from a free molecule was checked against measurements, and such a one also has the error of the face's vacuum level. The lines are for this coverage, and include the field of the species in the other cells. In three PBEsol tests outside metals, a quarter of the coverage moved a line by 0.14 to 0.37 eV, or 14 to 27% of the species' change to the vacuum level. A line also depends on its structure: bonds 0.02 Å shorter moved one molecule's Hf 4f by 0.22 eV.", "substrate": {"about": "Its own lines are of a hole in a supercell of 81 atoms of the bulk crystal, at the slab's calculated lattice. The scales' crystals have lattices of their own, so even a pure metal's line can differ a little from the one that sets its scale.", "binding_energy_eV": {"Co 2p3/2": {"r²SCAN": 778.54, "RPBE": 778.61, "PBEsol": 778.59}, "Si 2p3/2": {"r²SCAN": 99.39, "RPBE": 99.5, "PBEsol": 99.58}}, "clean_face's_work_function_eV": {"r²SCAN": 5.29, "RPBE": 5.06, "PBEsol": 5.2}, "work_function_with_the_species_in_r²SCAN_eV": 5.28}, "lines": [{"line": "Ti 2p3/2", "atom": "Ti1", "which_is": "Ti in TiBr4, bonded to 4 Br, and to Co and 3 Si of the surface", "atoms_like_it_with_itself": 1, "bond_lengths_ang": {"Br": [2.49, 2.5, 2.51, 2.51], "surface Co": [2.51], "surface Si": [3.06, 3.06, 3.06]}, "height_over_the_clean_face's_outermost_heavy_atom_ang": 2.1, "doubt": "So cases with and without spin compare poorly.", "binding_energy_eV": {"RPBE": 455.15, "PBEsol": 455.12}, "shifts": [{"from": "free TiBr4's Ti bonded to 4 Br", "eV": {"RPBE": -3.54, "PBEsol": -3.44}, "initial-state_part_in_r²SCAN_eV": -0.14, "final-state_part_in_r²SCAN_eV": -3.41}], "in_r²SCAN": {"bader_charge_without_and_with_the_hole_e": [1.69, 1.3], "species'_gain_of_bader_electrons_with_the_hole": 1.23, "correction_for_the_hole's_images_already_included_eV": 0.0}}, {"line": "Br 3d5/2", "atom": "Br2", "which_is": "Br in TiBr4, bonded to Ti, and to Si of the surface", "atoms_like_it_with_itself": 3, "bond_lengths_ang": {"Ti": [2.5], "surface Si": [2.41]}, "height_over_the_clean_face's_outermost_heavy_atom_ang": 2.3, "binding_energy_eV": {"r²SCAN": 69.48, "RPBE": 69.51, "PBEsol": 69.51}, "shifts": [{"from": "free TiBr4's Br bonded to Ti", "eV": {"r²SCAN": -1.27, "RPBE": -1.38, "PBEsol": -1.33}, "initial-state_part_in_r²SCAN_eV": 1.08, "final-state_part_in_r²SCAN_eV": -2.35}], "in_r²SCAN": {"bader_charge_without_and_with_the_hole_e": [-0.55, -0.02], "species'_gain_of_bader_electrons_with_the_hole": 0.61, "correction_for_the_hole's_images_already_included_eV": -0.01}}, {"line": "Br 3d5/2", "atom": "Br3", "which_is": "Br in TiBr4, bonded to Ti", "atoms_like_it_with_itself": 1, "bond_lengths_ang": {"Ti": [2.49]}, "height_over_the_clean_face's_outermost_heavy_atom_ang": 4.6, "doubt": "The hole draws much of an electron from the slab, although it lies over 4 Å above the surface. That state may be weak in a spectrum, whose main line would then lie higher.", "binding_energy_eV": {"r²SCAN": 67.87, "RPBE": 67.98, "PBEsol": 67.99}, "shifts": [{"from": "free TiBr4's Br bonded to Ti", "eV": {"r²SCAN": -2.89, "RPBE": -2.91, "PBEsol": -2.85}, "initial-state_part_in_r²SCAN_eV": -0.83, "final-state_part_in_r²SCAN_eV": -2.06}], "in_r²SCAN": {"bader_charge_without_and_with_the_hole_e": [-0.55, 0.01], "species'_gain_of_bader_electrons_with_the_hole": 0.78, "correction_for_the_hole's_images_already_included_eV": -0.12}}, {"line": "Si 2p3/2", "atom": "Si4", "which_is": "surface Si bonded to 3 Co and 3 Si, and to Br and Ti of the species", "atoms_like_it_with_itself": 3, "bond_lengths_ang": {"Co": [2.24, 2.26, 2.26], "Si": [2.57, 2.58, 2.58], "species Br": [2.4], "species Ti": [3.06]}, "height_over_the_clean_face's_outermost_heavy_atom_ang": 0.0, "binding_energy_eV": {"r²SCAN": 99.5, "RPBE": 99.57, "PBEsol": 99.66}, "shifts": [{"from": "the substrate's own line", "eV": {"r²SCAN": 0.11, "RPBE": 0.07, "PBEsol": 0.08}, "initial-state_part_in_r²SCAN_eV": 0.18, "final-state_part_in_r²SCAN_eV": -0.07}], "in_r²SCAN": {"bader_charge_without_and_with_the_hole_e": [0.76, -0.21], "correction_for_the_hole's_images_already_included_eV": 0.0}}, {"line": "Co 2p3/2", "atom": "Co5", "which_is": "surface Co bonded to 7 Si, and to Ti of the species", "atoms_like_it_with_itself": 1, "bond_lengths_ang": {"Si": "2.24 to 2.46", "species Ti": [2.51]}, "height_over_the_clean_face's_outermost_heavy_atom_ang": -0.4, "binding_energy_eV": {"r²SCAN": 778.88, "RPBE": 778.88, "PBEsol": 778.87}, "shifts": [{"from": "the substrate's own line", "eV": {"r²SCAN": 0.34, "RPBE": 0.28, "PBEsol": 0.28}, "initial-state_part_in_r²SCAN_eV": 0.42, "final-state_part_in_r²SCAN_eV": -0.08}], "in_r²SCAN": {"bader_charge_without_and_with_the_hole_e": [-1.25, -0.97], "correction_for_the_hole's_images_already_included_eV": 0.0}}], "agreement_of_the_functionals": {"shifts_whose_sign_they_agree_on": 4, "shifts_whose_sign_they_disagree_on": 0, "other_shifts_within_0.1_eV_of_zero_in_one_or_more": 1, "their_mean_span": "0.08 eV, or 5% of the shifts' mean size"}, "clean_face's_top_atoms'_binding_energies_in_r²SCAN_eV": ["Si bonded to 3 Co and 3 Si, 0.0 Å deep: 98.54", "Co bonded to 7 Si, 0.7 Å deep: 778.24", "Si bonded to 4 Co and 3 Si, 1.4 Å deep: 99.23", "Si bonded to 4 Co, 2.9 Å deep: 99.33"], "structure": {"about": "In Å, with z along the outward normal. The atoms with lines are numbered, and the rest of the species and the slab's nearest atoms follow.", "cell_ang": [[11.259, 0.0, 0.0], [-5.629, 9.75, 0.0], [0.0, 0.0, 23.0]], "atoms": ["Ti1 0.00 0.00 0.00", "Br2 0.00 2.49 0.26", "Br3 -0.01 -0.01 2.49", "Si4 -1.91 -1.11 -2.13", "Co5 0.00 0.00 -2.51", "Br -2.16 -1.24 0.26", "Br 2.16 -1.24 0.27", "Si 1.91 -1.11 -2.12", "Si 0.00 2.20 -2.13", "Co -1.87 -3.25 -2.84", "Co -3.75 0.00 -2.85", "Si -1.85 1.07 -3.51", "Si 1.86 1.07 -3.51", "Si 0.01 -2.15 -3.51", "Si 0.00 0.00 -4.97", "Si -3.77 -2.18 -3.54"]}, "run_times": ["the ground state of a slab in VASP, in PBEsol and then RPBE and then r²SCAN (86 atoms): 1,285 s on 16 vCPUs (AMD EPYC).", "a core hole of a slab in VASP, in PBEsol and then RPBE and then r²SCAN, 5 runs (86 atoms): 1,309 to 1,958 s each on 16 vCPUs (AMD EPYC, Intel Xeon)."]}